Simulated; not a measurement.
{"formula": "MoNiPt2", "space_group": "I4/mmm", "property": "electric field gradients and quadrupole couplings", "method": {"name": "r²SCAN", "program": "our DFT code", "known_error": "These runs use our DFT code's usual PAW data, as the ground state did."}, "notes": ["The gradients are for atoms at rest. Vzz is the tensor's principal value of largest size. A coupling is the size of eQVzz/h, for the isotope's tabulated quadrupole moment Q (Stone, IAEA, INDC(NDS)-0833, 2021).", "Spin–orbit coupling is left out, which can move the gradients at and beside Pt. In our tests it moved some heavy elements' by next to nothing, and Bi's in Bi₂Se₃ by over half.", "We haven't compared a gradient at Pt with measurement, so the known error doesn't cover it.", "The gradients are those of the magnetic state, whose order, uneven filling of the orbitals or slight distortion can give a site a gradient or an asymmetry that the structure's symmetry forbids. Where it makes a site's atoms differ, the largest is given. An NQR line leaves out the hyperfine field of that order, which would split it."], "caution": "Some of these results are doubtful; see the notes after them.", "structure": {"cell": {"a": 3.798, "c": 7.789}, "sites": [["Mo", "2a", 0, 0, 0], ["Ni", "2b", 0, 0, 0.5], ["Pt", "4d", 0, 0.5, 0.25]], "relaxed_in": "r²SCAN", "starting_structure": "a calculated one from the Alexandria database"}, "values": {"sites": {"Mo": {"Vzz_1e21_V_per_m2": 1.57, "asymmetry": 0.0, "isotope": "95Mo", "quadrupole_coupling_size_MHz": 0.837, "highest_NQR_line_MHz": 0.251}, "Ni": {"Vzz_1e21_V_per_m2": -2.15, "asymmetry": 0.0, "isotope": "61Ni", "quadrupole_coupling_size_MHz": 8.43, "highest_NQR_line_MHz": 4.22}, "Pt": {"Vzz_1e21_V_per_m2": -0.53, "asymmetry": 0.0, "Vzz_axis": "along c"}}}, "ground_state": {"method": "r²SCAN", "program": "our DFT code", "energy_above_hull_meV_per_atom": 35, "magnetic_order": "ferromagnetic"}, "notes_on_the_results": {"notes": ["At Pt, a coarser mesh of k-points changes the gradient by 8%.", "By Löwdin's projections in our DFT code, Pt's d orbitals hold 8.86 electrons, and dxy + dx²−y² − (dxz + dyz)/2 − dz² is −0.02, with z along the axis of Vzz. These counts move charge from anions to cations, so they compare only between sites with like neighbours, and to about 0.03 electron. A positive imbalance makes Vzz more positive, but uneven p orbitals, which aren't counted, often outweigh it.", "The gradient at Pt is what is left of large parts that cancel.", "The gradient at Ni is less sure than the known error says. In our repeats of gradients over 0.3 × 10²¹ V/m² that passed our other checks, our DFT code's and VASP's sizes differed by over a quarter at 17 of 48 sites of Ni, against 4% of the sites of most other elements.", "At Mo and Ni, a coarser mesh of k-points may change the gradient by up to a quarter, or by 0.04 × 10²¹ V/m² where it is small.", "The remaining notes are on the crystal's structure and ground state.", "DFT often gives a metal weak moments that the real one lacks, so this one's may not be real."]}, "run_times": {"this_property": ["Our DFT code, r²SCAN single point with electric field gradients (4 atoms, 18,000 k-points, spin-polarised): 1.8 min on 16 vCPUs (Intel Xeon).", "Our DFT code, r²SCAN single point with electric field gradients on a coarser k-mesh as a check (4 atoms, 7,776 k-points, spin-polarised): 3.8 min on 4 vCPUs (Intel Xeon).", "Our DFT code, r²SCAN single point (4 atoms, 3,888 k-points, spin-polarised): 51 s on 4 vCPUs (AMD EPYC).", "Together these used 47 vCPU-minutes."]}}